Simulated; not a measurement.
{"formula": "AuAsSe", "space_group": "Cm", "property": "Bader charges", "method": {"name": "r²SCAN+rVV10, with Bader's analysis of the density", "program": "our DFT code", "known_error": "In our tests on over 100 crystals, our DFT code's and VASP's mean charges of an element differed by 0.01 e in the median, and by about 0.3 e at most, in perchlorates, where our DFT code's match a calculation with all the electrons."}, "notes": ["A Bader charge is not an oxidation state: in a salt it's usually smaller, and in an alloy it also counts how the atoms share the space.", "Our own script averages the atoms' charges, and gives any maximum of the density on a bond between two like atoms of a non-metal or metalloid to those atoms.", "Electrons between the atoms, as in an electride, count as an atom's unless the density has a maximum there.", "The values leave out spin–orbit coupling.", "The remaining notes are on the crystal's structure and ground state.", "The crystal lies 43 meV per atom above another structure of this formula, one from our own calculations in space group Pbca."], "values": {"mean_charges_e": {"Au": -0.09, "As": 0.34, "Se": -0.25}, "mean_basin_volumes_Å3": {"Au": 22.6, "As": 20.9, "Se": 23.8}}, "structure": {"cell": {"a": 7.822, "b": 3.781, "c": 4.56, "beta": 93.5}, "sites": [["Au", "2a", 0, 0, 0], ["As", "2a", 0.3851, 0, 0.2935], ["Se", "2a", 0.6109, 0, 0.6789]], "relaxed_in": "r²SCAN+rVV10", "starting_structure": "a calculated one from the Alexandria database"}, "ground_state": {"method": "r²SCAN+rVV10", "program": "our DFT code", "energy_above_hull_meV_per_atom": 43, "magnetic_order": "none"}, "run_times": {"this_property": ["Our DFT code, r²SCAN+rVV10 single point with Bader charges (3 atoms, 3,240 k-points): 15 s on 16 vCPUs (AMD EPYC)."]}}